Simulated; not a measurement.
{"formula": "SiC", "space_group": "P6_3mc", "property": "a dopant's or impurity's charge states, levels and formation energy", "of": {"defect": "interstitial Al"}, "series": ["Guests between the atoms in SiC (P6_3mc)", "Al between the atoms in different crystals"], "results": {"r²SCAN": {"method": {"name": "r²SCAN supercell at one k-point, searched from several starting structures in PBEsol, with more supplied afterwards, corrected for its size, and set against HSE06's band edges, with the energies of the states that are stable or nearly so from a larger supercell of 184 atoms", "program": "VASP 6.6.1 for the supercells and the alignment of the band edges, and our DFT code for the host's permittivities, gap in HSE06 and competing phases, with our own scripts for the search, the relaxations and the size correction", "known_error": "As it's run here, against 10 measured levels of interstitials (all in Si or Ge), this method was 0.08 eV off on average, or 7% of the gap (18% at worst), where guessing mid-gap is 27% off. Any that it didn't find in the gap (2) count as at its edge. That passed our mark. The tests of the method as it's run here weren't blind: the calculation, and our rules for which values count, were refined after results on those cases had been seen, though nothing was fitted to them. Formation energies were checked only for 8 interstitial 3d metals in Si, and were 0.43 eV (16%) from measured ones on average, and mostly too low.", "formation_energies": "They are VASP's, all shifted by under 0.01 eV, which is our DFT code's difference from it on single points at a charge of +3, each with its own elements. That is because VASP's PAW files here are lighter."}, "values": {"host_band_gap_in_HSE06_eV": 3.14, "stable_charges": [3, 1, 0], "further_charges_may_be_stable": true, "transition_levels": [{"charges": "+3/+1", "above_valence_band_eV": 2.21, "below_conduction_band_eV": 0.93}, {"charges": "+1/0", "rests_on": "a hydrogen-like model with r²SCAN's band mass", "above_valence_band_eV": 3.09, "below_conduction_band_eV": 0.05, "kind": "shallow donor"}], "formation_energy_with_fermi_level_at_valence_band_top_eV": {"+3": 1.2, "+2": 3.63, "+1": 5.63, "0": 8.72}, "formation_energy_with_fermi_level_in_mid_gap_eV": 5.91, "growth_for_these_energies": {"favours_the_defect": "most", "chemical_potentials_from_elements_at_0_K_eV": {"Al": 0.0}, "in_equilibrium_with": ["elemental Al"]}}, "bader_charges": {"method": "Bader's partition of r²SCAN's density in our DFT code, on VASP's structures and spins, in units of e. They are usually much smaller than formal charges.", "by_the_cell's_charge": {"+3": {"guest": 2.48, "nearest_neighbours": [{"element": "C", "count": 4, "mean_charge": -2.96, "in_the_perfect_crystal": -2.89}]}, "+1": {"guest": 2.39, "nearest_neighbours": [{"element": "C", "count": 4, "mean_charge": -3.0, "in_the_perfect_crystal": -2.89}]}}}, "second_code": {"method": "Our DFT code repeated the stable states in r²SCAN as single points on VASP's structures and spins, with its own PAW files and its own energies of the elements. It then searched each for a lower electronic state, with the spin free and the atoms held. The structures, the band edges, any change in a larger supercell and any hydrogen-like estimate are taken from the first calculation, so those aren't checked.", "levels_above_valence_band": {"(+3/+1)": {"VASP_eV": 2.21, "dft_eV": 2.21, "difference_as_percent_of_the_gap": -0.2}}, "formation_energy_from_the_elements_in_mid_gap": {"VASP_eV": 5.91, "dft_eV": 5.91, "difference_as_percent": 0.0}, "search_by_charge": {"+3": "It found no state more than 0.05 eV lower.", "+1": "It found no state more than 0.05 eV lower."}}}, "HSE06": {"method": {"name": "HSE06 supercell at one k-point, with the atoms relaxed from where r²SCAN left them after a search in PBEsol, and from the structures that were supplied afterwards, and corrected for its size, with r²SCAN's changes of energy in a larger supercell of 184 atoms", "program": "Our DFT code, after the semilocal runs in VASP 6.6.1, with our own scripts for the search, the relaxations and the size correction", "known_error": "As it's run here, against 9 measured levels of interstitials (all in Si or Ge), this method was 0.13 eV off on average, or 12% of the gap (28% at worst), where guessing mid-gap is 26% off. Any that it didn't find in the gap (2) count as at its edge. That missed our pass mark, since it lacked over a fifth of the levels. It gave no value for 1 more. The tests of the method as it's run here weren't blind: the calculation, and our rules for which values count, were refined after results on those cases had been seen, though nothing was fitted to them."}, "values": {"host_band_gap_eV": 3.14, "stable_charges": [3, 1, 0], "further_charges_may_be_stable": true, "transition_levels": [{"charges": "+3/+1", "above_valence_band_eV": 2.15, "below_conduction_band_eV": 0.99}, {"charges": "+1/0", "rests_on": "a hydrogen-like model with r²SCAN's band mass", "above_valence_band_eV": 3.09, "below_conduction_band_eV": 0.05, "kind": "shallow donor"}]}}, "DD-RSH-CAM": {"method": {"name": "DD-RSH-CAM supercell at one k-point, with the atoms relaxed from where r²SCAN left them after a search in PBEsol, and from the structures that were supplied afterwards, and corrected for its size, with r²SCAN's changes of energy in a larger supercell of 184 atoms", "program": "Our DFT code, after the semilocal runs in VASP 6.6.1, with our own scripts for the search, the relaxations and the size correction", "known_error": "As it's run here, against 9 measured levels of interstitials (all in Si or Ge), this method was 0.23 eV off on average, or 20% of the gap (54% at worst), and mostly too high, where guessing mid-gap is 26% off. Any that it didn't find in the gap (2) count as at its edge. That missed our pass mark, since it lacked over a fifth of the levels. It gave no value for 1 more. The tests of the method as it's run here weren't blind: the calculation, and our rules for which values count, were refined after results on those cases had been seen, though nothing was fitted to them."}, "values": {"host_band_gap_eV": 3.34, "stable_charges": [3, 1, 0], "further_charges_may_be_stable": true, "transition_levels": [{"charges": "+3/+1", "above_valence_band_eV": 2.28, "below_conduction_band_eV": 1.06}, {"charges": "+1/0", "rests_on": "a hydrogen-like model with r²SCAN's band mass", "above_valence_band_eV": 3.29, "below_conduction_band_eV": 0.05, "kind": "shallow donor"}]}}}, "agreement": "The functionals r²SCAN, HSE06 and DD-RSH-CAM agree that this defect can turn positive (a donor level), and that it is stable at a charge of +3, +1 and 0. A level counts here however deep it is, and needn't dope the crystal. Further charges may be stable in each. Of the levels that can be compared, (+3/+1) differs most: r²SCAN, HSE06 and DD-RSH-CAM put it 70%, 68% and 68% of the way up their gaps, and differ by 2% of the gap. These results aren't independent: they share the structures that were supplied, the hybrids otherwise start from r²SCAN's structures and spins, or from each other's, and try no other charge, and r²SCAN takes HSE06's band edges.", "formation_energy_from_the_elements_in_mid_gap": {"about": "The guest comes from its element at 0 K, and any atom that it replaces returns to its own, so no compound limits their chemical potentials. The Fermi level is in the middle of HSE06's gap, and each method has its own lowest charge there. The elements have r²SCAN's structures and magnetic orders in each method, but for weak moments and moves worth under 0.05 eV, and any change that r²SCAN found in a larger supercell is added in each. Unless it's noted otherwise, the r²SCAN and rev-vdW-DF2 values are VASP's, shifted by our DFT code's difference from it on single points in r²SCAN. The HSE06 value comes from the same code and supercells as its levels, with no dispersion forces. The rev-vdW-DF2 value comes from single points in VASP on r²SCAN's structures and spins, at each charge within 0.5 eV of the lowest in r²SCAN. HSE06's and rev-vdW-DF2's formation energies haven't been checked against measurements.", "r²SCAN": {"program": "VASP, shifted towards our DFT code", "charge": 3, "energy_eV": 5.91}, "HSE06": {"program": "our DFT code", "charge": 3, "energy_eV": 6.07, "by_charge_with_fermi_level_at_valence_band_top_eV": {"+3": 1.36, "+1": 5.65}}, "rev-vdW-DF2": {"program": "VASP, shifted towards our DFT code", "charge": 3, "energy_eV": 6.19}, "agreement": {"on_the_sign": "they agree", "spread_eV": 0.28, "spread_as_percent_of_the_mean_size": 5}}, "explaining_quantities": {"about": "These are for the first supercell, and the charges that came out stable, except those whose energy is only an estimate. Each functional relaxes from the last one's structure, and stops once it's predicted to gain under 8 meV more (16 in r²SCAN, after its first step), so distances may be a few hundredths of an Å off its own minimum, or still the last one's. One k-point can split bonds that should be equal, by as much as 6% for a soft centre in a narrow gap, and so a splitting of that size doesn't show a real distortion. A guest's move off its site may be false too. Orbitals are Kohn–Sham ones at the supercell's one k-point, which misses the band edges, and count from that functional's own valence-band top with no correction for the cell's charge, so they aren't transition levels. The nearest atoms needn't all be bonded.", "host_band_edges_on_r²SCAN's_structure_with_the_mean_potentials_aligned": {"r²SCAN": {"valence_band_top_eV": 0.0, "conduction_band_bottom_eV": 2.61}, "HSE06": {"valence_band_top_eV": -0.48, "conduction_band_bottom_eV": 2.66}}, "host_static_permittivity_in_r²SCAN_principal_values": [9.8, 9.8, 10.4], "r²SCAN": {"moments_and_shares": "within VASP's atomic spheres", "by_charge": {"+3": {"no_atom_moved_in_this_functional": true, "nearest_atoms_Å": {"C": [1.89, 1.89, 1.89, 1.89]}, "largest_move_of_a_host_atom_Å": 0.2, "the_cell's_moment_μB": 0, "highest_filled_orbital": {"eV": -0.35, "percent_on_the_guest": 0}, "lowest_empty_orbital": {"eV": 2.54, "percent_on_the_guest": 2}}, "+1": {"nearest_atoms_Å": {"C": [1.89, 1.89, 2.12, 2.13], "Si": [2.36]}, "largest_move_of_a_host_atom_Å": 2.08, "the_cell's_moment_μB": 0, "highest_filled_orbital": {"eV": 1.15, "percent_on_the_guest": 0}, "lowest_empty_orbital": {"eV": 2.82, "percent_on_the_guest": 2}}}}, "HSE06": {"moments_and_shares": "Hirshfeld's and Voronoi's, in our DFT code", "by_charge": {"+3": {"nearest_atoms_Å": {"C": [1.88, 1.88, 1.88, 1.89]}, "largest_move_of_a_host_atom_Å": 0.2, "the_cell's_moment_μB": 0, "highest_filled_orbital": {"eV": -0.36, "percent_on_the_guest": 0}, "lowest_empty_orbital": {"eV": 3.09, "percent_on_the_guest": 4}}, "+1": {"nearest_atoms_Å": {"C": [1.89, 1.89, 2.13, 2.13], "Si": [2.36]}, "largest_move_of_a_host_atom_Å": 2.08, "the_cell's_moment_μB": 0, "highest_filled_orbital": {"eV": 1.3, "percent_on_the_guest": 0}, "lowest_empty_orbital": {"eV": 3.36, "percent_on_the_guest": 3}}}}, "DD-RSH-CAM": {"moments_and_shares": "Hirshfeld's and Voronoi's, in our DFT code", "by_charge": {"+3": {"nearest_atoms_Å": {"C": [1.88, 1.89, 1.88, 1.89]}, "largest_move_of_a_host_atom_Å": 0.2, "the_cell's_moment_μB": 0, "highest_filled_orbital": {"eV": -0.37, "percent_on_the_guest": 0}, "lowest_empty_orbital": {"eV": 3.31, "percent_on_the_guest": 4}}, "+1": {"nearest_atoms_Å": {"C": [1.89, 1.89, 2.13, 2.13], "Si": [2.36]}, "largest_move_of_a_host_atom_Å": 2.08, "the_cell's_moment_μB": 0, "highest_filled_orbital": {"eV": 1.3, "percent_on_the_guest": 0}, "lowest_empty_orbital": {"eV": 3.58, "percent_on_the_guest": 3}}}}}, "structure": {"host": {"relaxed_in": "r²SCAN", "relaxed_by": "our DFT code", "cell": {"a": 3.078, "c": 10.077}, "sites": [["Si", "2a", 0, 0, 0], ["Si", "2b", "1/3", "2/3", 0.2501], ["C", "2a", 0, 0, 0.1874], ["C", "2b", "1/3", "2/3", 0.4381]], "starting_structure": "a calculated one from the Alexandria database"}, "defect_in_r²SCAN": {"supercell_vectors_Å": [[0.0, 0.0, 10.077], [9.233, 5.331, 0.0], [0.0, 10.662, 0.0]], "the_16_nearest_atoms_from_the_guest_by_charge_Å": {"+3": [["C", 0.0, 0.0, -1.89], ["C", 0.0, 1.78, 0.63], ["C", 1.54, -0.89, 0.63], ["C", -1.54, -0.89, 0.63], ["Si", 0.0, 1.93, -1.38], ["Si", 1.67, -0.97, -1.38], ["Si", -1.68, -0.97, -1.38], ["Si", 1.67, 0.97, 1.38], ["Si", -1.68, 0.97, 1.38], ["Si", 0.0, -1.94, 1.38], ["C", -3.12, 0.01, -1.9], ["C", -1.57, 2.69, -1.9], ["C", -1.55, -2.71, -1.9], ["C", 1.57, 2.69, -1.9], ["C", 1.55, -2.71, -1.9], ["C", 3.12, 1.8, 0.63]], "+1": [["C", 0.19, -0.11, 1.88], ["C", -1.47, 0.85, -0.83], ["C", 0.24, -1.96, -0.79], ["C", 1.82, 0.78, -0.79], ["Si", 1.7, -0.98, -1.31], ["Si", -1.38, 2.57, -0.16], ["Si", -2.91, -0.09, -0.16], ["Si", 0.19, 1.67, 2.4], ["Si", -1.35, -1.01, 2.4], ["Si", -1.35, -2.79, -0.14], ["Si", 1.74, 2.56, -0.14], ["Si", 1.73, -1.0, 2.39], ["Si", -1.38, 0.79, -2.7], ["C", 0.15, -0.08, -3.34], ["C", -2.88, -0.11, 1.73], ["C", -1.34, 2.55, 1.73]]}}}, "notes": {"on all the methods": ["Charges from +3 to 0 were calculated, in a supercell of 96 atoms whose images lie 10.1 Å apart. There, at one mean-value k-point, away from Γ, VASP relaxed 58 defect structures with PBEsol, and then, with r²SCAN, the best at each charge that the defect held. A relaxation stops, often at its first step in the second functional, once it is predicted to gain under 4 meV more in the first or 8 meV in the second (16 after its first step), and that gain is counted. One that runs out of steps may have up to 50 meV left. The size correction (after Kumagai and Oba) uses a static permittivity of 9.8 to 10.4 by axis. Of the structures in PBEsol, 36 began from random places, at charges of +3, +2 and +1. Where PBEsol left other forms near the best there, the lowest few were relaxed in r²SCAN too. That stage, with its finds carried to nearby charges, lowered the first supercell's own state by 0.08 eV at +2 and 0.14 eV at +1. After all that, two more structures were supplied, since other runs of ours suggested a lower state or a further stable charge. At +1 there was one that we had reached by relaxations, at this charge or others, from a structure that a separate search of ours by DFT had found for the same defect in another supercell. At 0 there was one that we had reached by relaxations, at this charge or others, from a structure that our searches by DFT had found for another guest in this crystal. Each was relaxed in r²SCAN in the first supercell and, if it was sound there, in the larger one, which decides. That lowered r²SCAN's own state by 0.31 eV at +1. At 0 it gave the only state that the defect holds by itself in r²SCAN. This study's search in PBEsol hadn't reached 0. Each form that we had reached so was also tried in PBEsol at any nearby charge where it seemed promising, and only the best were supplied.", "But for what was supplied, only its likeliest places and some random ones were calculated, so a lower one may have been missed.", "A guest that takes a host atom's site, and leaves that atom between the others, can count as this defect too, but the search often misses such forms. The values aren't compared with those of the two as separate defects, which may cost less.", "At a charge of +1 it has in effect taken one Si's site in the first supercell, so the atom without a site is the host's.", "Only the nearest neighbours are listed, so longer bonds may be left out.", "Every value leaves out spin–orbit coupling, which in r²SCAN hardly changes the host's gap.", "The host was relaxed with its symmetry kept. On a coarser k-mesh that both codes took, VASP's gap with the supercell's PAW files differs from our DFT code's in HSE06 by +0.004 eV (+0.1%), and in DD-RSH-CAM by +0.027 eV (+0.8%).", "DD-RSH-CAM's share of exact exchange comes from the electronic permittivity in r²SCAN, and wasn't made self-consistent. Fitted to the screening in the random-phase approximation on r²SCAN's bands, its inverse range is 1.45 Å⁻¹.", "The search can still miss a lower structure. In 91 settled defects of a random sample, twelve further random starting structures at each charge that they held lowered the least energy at some Fermi level by over 0.1 eV in 11, in r²SCAN's first supercell. The median of those falls was 0.4 eV (17% of the gap), and the largest 1.9 eV. Counting unstable charges too, 27 of 424 states fell by over 0.1 eV. This record's values include no such further random structures.", "At a charge of +2 and +1, the stage with random starts replaced the search's earlier state, for a gain of under 0.5 eV. That earlier state didn't go on to any larger supercell or hybrid, where it could be the lower. ", "To scale any error here, 0.1 eV is 3.2% of this crystal's gap in HSE06. The tests and other runs of ours that the methods' notes cite mostly used earlier builds of the programs."], "on r²SCAN": ["Aligned by the mean electrostatic potential, HSE06's valence-band top lies 0.48 eV below r²SCAN's, and its conduction-band bottom 0.05 eV above r²SCAN's, whose gap is 2.61 eV with the supercell's settings. Unless it is said below, a deep level stays put while those edges move, so its depth changes by that edge's shift.", "With r²SCAN, VASP also relaxed the states that are stable or nearly so in a larger supercell, of 184 atoms whose images lie 13.0 Å apart, and corrected them likewise. That changed their energies by −0.09 eV at +3, +0.13 eV at +2, −0.05 eV at +1 and +0.14 eV at 0. The results include those changes, while the structures and the relaxation that follows a capture are the first cell's. Any other charge takes the change of the nearest one that was repeated. Counting from the valence-band top, the first cell alone gave (+3/+1) at 2.19 eV; (+1/0) at 3.02 eV.", "The level (+3/+1) takes more than one electron at once (negative U), and there the charge +2 lies 0.22 eV higher. The level (+1/0) is shallow: no deeper state of its electron was found by a search that began in PBEsol, and a hydrogen-like model with a calculated band mass of 0.35 free-electron masses binds it by roughly 0.048 eV.", "At a charge of +3, it has 4 C at 1.89 Å. At a charge of +1, it has 4 C at 1.89 to 2.13 Å, and one Si atom has moved 2.1 Å away from it.", "The following capture's numbers are only for information, and aren't settled, since a carrier has a wide orbital, which so small a cell confines. At a charge of +1 the defect can capture a hole from the valence-band top, which frees 1.99 eV. The atoms then rearrange, by 14.1 amu^½ Å in mass-weighted distance. An atom moves by 1.5 Å or more, even to the nearest copy of the final structure. Any error in HSE06's gap passes into these energies. So this capture's relaxation may include a step from one well to another, which one pair of parabolas doesn't describe, and no phonon energy, Huang–Rhys factor, barrier or width is given. The two charges' structures weren't found in matching places and orientations, and copies that are alike in the crystal can differ in energy in this supercell at its one k-point. So the final state was relaxed again from its copy nearest the initial structure, and ended 0.08 eV higher. This capture is at the level (+2/+1), 1.99 eV above the valence-band top and 1.15 eV below the conduction-band bottom. That isn't among the levels above, since the state at a charge of +2 misses being stable by 0.22 eV where it comes nearest. In that state, with one unpaired electron, it has 4 C at 1.89 Å. The guest has a host atom's site at a charge of +1 but not at +2, so the zero-phonon line and any relaxation energy include that rearrangement, which a capture may not bring about.", "The study stops at a charge of 0, though the defect may have room for more electrons. So a level may be missing, and the formation energy too high where the Fermi level is high.", "The size correction reaches 2.3 eV in the first supercell, so the energy at a charge of +3 is less sure. HSE06 often makes so wide a gap too narrow, by a few tenths of an eV or, in the widest, by over 2 eV, so levels may lie further from one edge or both than is given, and one just inside the true gap may be missed. The edges' error also passes into the formation energies of charged states, and of those with a shallow or localised carrier.", "The chemical potentials rest on energies at 0 K in r²SCAN, by our DFT code, of the elements, the host and any competing phases, each relaxed within its symmetry and searched for lower magnetic states in small cells. Those phases were picked from lists of known and predicted crystals by earlier calculations and learned potentials' estimates, so one may have been missed. Unmeasured cells that seem to be only the host with a little of the guest weren't counted."], "on HSE06": ["Our DFT code then relaxed the perfect cell and six of the defect's structures in HSE06, on the same lattice. The perfect cell's atoms hardly moved. The valence-band top and the gap of 3.14 eV are HSE06's by our DFT code for the crystal's own cell, whose atoms were relaxed likewise, but on a k-mesh and with its symmetry kept. That hardly changed the gap.", "At each structure's end our DFT code searched for a lower electronic state, with the net spin free. The atoms were held in that search, so it can miss a state that is lower only once they have moved. For the states that count it found none more than 0.03 eV lower.", "Last, this hybrid relaxed the defect straight from each supplied structure. At +1 that gave the state that counts, whose gain on relaxing is from there. At 0 that came to no usable end.", "With r²SCAN, VASP also relaxed the states that are stable or nearly so in a larger supercell, of 184 atoms whose images lie 13.0 Å apart, and corrected them likewise. That changed their energies by −0.09 eV at +3, +0.13 eV at +2, −0.05 eV at +1 and +0.14 eV at 0. HSE06 wasn't run in that cell, and its energies at those charges are given the same changes. Any other charge takes the change of the nearest one that was repeated.", "As the Fermi level rises through the gap, the defect's charge goes from +3 to +1, then 0. (+3/+1) lies 2.15 eV above the valence-band top and 0.99 eV below the conduction-band bottom. It takes more than one electron at once (negative U), and there the charge +2 lies 0.18 eV higher. (+1/0) is shallow: no deeper state of its electron was found, and a hydrogen-like model with a calculated band mass of 0.35 free-electron masses binds it by roughly 0.048 eV. No negative state was found to be stable in the gap.", "Counting from the valence-band top, the study from r²SCAN's energies, in the same gap, has (+3/+1) at 2.21 eV; (+1/0) shallow, about 0.048 eV from the conduction-band bottom by a hydrogen-like model.", "At a charge of +3, it has 4 C at 1.88 Å. At a charge of +1, it has 4 C at 1.89 to 2.13 Å, and one Si atom has moved 2.1 Å away from it.", "The defect's own relaxation in HSE06 gained 0.00 eV at +3, 0.01 eV at +2 and 0.00 eV at +1.", "The following capture's numbers are only for information, and aren't settled, since one of its two states isn't counted as stable. At a charge of +1 the defect can capture a hole from the valence-band top, which frees 1.97 eV. The atoms then rearrange, by 14.1 amu^½ Å in mass-weighted distance, and give 1.22 eV to phonons, so the emission peaks at 0.75 eV. An atom moves by 1.5 Å or more, even to the nearest copy of the final structure. Any error in HSE06's gap passes into these energies. So this capture's relaxation may include a step from one well to another, which one pair of parabolas doesn't describe, and no phonon energy, Huang–Rhys factor, barrier or width is given. The two charges' structures weren't found in matching places and orientations, and copies that are alike in the crystal can differ in energy in this supercell at its one k-point. So the final state was relaxed again from its copy nearest the initial structure, and ended 0.08 eV higher. The relaxation above is to the state as first found, and is unsure by at least that difference, which is 6% of it. This capture is at the level (+2/+1), 1.97 eV above the valence-band top and 1.17 eV below the conduction-band bottom. That isn't among the levels above, since the state at a charge of +2 misses being stable by 0.18 eV where it comes nearest. In that state, with one unpaired electron, it has 4 C at 1.89 Å. The guest has a host atom's site at a charge of +1 but not at +2, so the zero-phonon line and any relaxation energy include that rearrangement, which a capture may not bring about.", "The study stops at a charge of 0, though the defect may have room for more electrons. So a level may be missing where the Fermi level is high.", "A shallow level's depth isn't the hybrid's own, since the model takes the mass and permittivity that the study in r²SCAN used. HSE06 often makes so wide a gap too narrow, by a few tenths of an eV or, in the widest, by over 2 eV, so levels may lie further from one edge or both than is given, and one just inside the true gap may be missed."], "on DD-RSH-CAM": ["Our DFT code then relaxed the perfect cell and six of the defect's structures in DD-RSH-CAM, on the same lattice. The perfect cell's atoms hardly moved. The valence-band top and the gap of 3.34 eV are DD-RSH-CAM's by our DFT code for the crystal's own cell, whose atoms were relaxed likewise, but on a k-mesh and with its symmetry kept. That hardly changed the gap. DD-RSH-CAM's share of exact exchange falls from 100% at short range to 15% at long range, which is the inverse of the crystal's electronic permittivity, and is half way between at 0.3 Å.", "At each structure's end our DFT code searched for a lower electronic state, with the net spin free. The atoms were held in that search, so it can miss a state that is lower only once they have moved. For the states that count it found none more than 0.03 eV lower.", "Last, this hybrid relaxed the defect straight from each supplied structure. At +1 that gave the state that counts, whose gain on relaxing is from there. At 0 that came to no usable end.", "With r²SCAN, VASP also relaxed the states that are stable or nearly so in a larger supercell, of 184 atoms whose images lie 13.0 Å apart, and corrected them likewise. That changed their energies by −0.09 eV at +3, +0.13 eV at +2, −0.05 eV at +1 and +0.14 eV at 0. DD-RSH-CAM wasn't run in that cell, and its energies at those charges are given the same changes. Any other charge takes the change of the nearest one that was repeated.", "As the Fermi level rises through the gap, the defect's charge goes from +3 to +1, then 0. (+3/+1) lies 2.28 eV above the valence-band top and 1.06 eV below the conduction-band bottom. It takes more than one electron at once (negative U), and there the charge +2 lies 0.11 eV higher. (+1/0) is shallow: no deeper state of its electron was found, and a hydrogen-like model with a calculated band mass of 0.35 free-electron masses binds it by roughly 0.048 eV. No negative state was found to be stable in the gap.", "Counting from the valence-band top, the study from r²SCAN's energies, in HSE06's gap of 3.1 eV, has (+3/+1) at 2.21 eV; (+1/0) shallow, about 0.048 eV from the conduction-band bottom by a hydrogen-like model. That puts (+3/+1) 0.93 eV below HSE06's conduction-band bottom.", "At a charge of +3, it has 4 C at 1.89 Å. At a charge of +1, it has 4 C at 1.89 to 2.13 Å, and one Si atom has moved 2.1 Å away from it.", "The defect's own relaxation in DD-RSH-CAM gained 0.00 eV at +3, 0.01 eV at +2 and 0.01 eV at +1.", "The following capture's numbers are only for information, and aren't settled, since one of its two states isn't counted as stable. At a charge of +1 the defect can capture a hole from the valence-band top, which frees 2.17 eV. Its luminescence isn't settled, since a carrier has a wide orbital, which in so small a cell gains too much by exchange with itself, so these numbers are only for information. The atoms then rearrange, by 14.1 amu^½ Å in mass-weighted distance, and give 1.28 eV to phonons, so the emission peaks at 0.88 eV. An atom moves by 1.5 Å or more, even to the nearest copy of the final structure. Any error in DD-RSH-CAM's gap passes into these energies. So this capture's relaxation may include a step from one well to another, which one pair of parabolas doesn't describe, and no phonon energy, Huang–Rhys factor, barrier or width is given. The two charges' structures weren't found in matching places and orientations, and copies that are alike in the crystal can differ in energy in this supercell at its one k-point. So the final state was relaxed again from its copy nearest the initial structure, and ended 0.09 eV higher. The relaxation above is to the state as first found, and is unsure by at least that difference, which is 7% of it. This capture is at the level (+2/+1), 2.17 eV above the valence-band top and 1.17 eV below the conduction-band bottom. That isn't among the levels above, since the state at a charge of +2 misses being stable by 0.11 eV where it comes nearest. In that state, with one unpaired electron, it has 4 C at 1.89 Å. The guest has a host atom's site at a charge of +1 but not at +2, so the zero-phonon line and any relaxation energy include that rearrangement, which a capture may not bring about.", "The study stops at a charge of 0, though the defect may have room for more electrons. So a level may be missing where the Fermi level is high.", "A shallow level's depth isn't the hybrid's own, since the model takes the mass and permittivity that the study in r²SCAN used."]}, "run_times": ["HSE06 single point, with a search for lower states, in our DFT code (96 atoms): 147 s on 8 vCPUs (AMD EPYC).", "HSE06 relaxation, with a search for lower states, in our DFT code, 5 runs (96 to 97 atoms): 65 to 2,172 s each on 8 vCPUs (AMD EPYC, Intel Xeon).", "HSE06 band edges of the host in our DFT code, 2 runs (8 atoms): 6 to 9 s each on 16 vCPUs (AMD EPYC).", "HSE06 relaxation of the host's own cell in our DFT code (8 atoms): 11 s on 8 vCPUs (AMD EPYC).", "DD-RSH-CAM single point, with a search for lower states, in our DFT code (96 atoms): 237 s on 8 vCPUs (AMD EPYC).", "DD-RSH-CAM relaxation, with a search for lower states, in our DFT code, 5 runs (96 to 97 atoms): 75 to 2,211 s each on 8 vCPUs (AMD EPYC, Intel Xeon).", "DD-RSH-CAM band edges of the host in our DFT code, 2 runs (8 atoms): 7 to 9 s each on 16 vCPUs (AMD EPYC).", "DD-RSH-CAM relaxation of the host's own cell in our DFT code (8 atoms): 19 s on 8 vCPUs (AMD EPYC).", "HSE06 relaxation, with a search for lower states, in our DFT code, 3 runs (97 atoms): 16 to 19 s each on one H100.", "HSE06 single point, with a search for lower states, in our DFT code (97 atoms): 12 s on one H100.", "DD-RSH-CAM relaxation, with a search for lower states, in our DFT code, 3 runs (97 atoms): 18 to 24 s each on one H100.", "DD-RSH-CAM single point, with a search for lower states, in our DFT code (97 atoms): 18 s on one H100.", "HSE06 single point of a reference in our DFT code (1 atoms): 7 s on 8 vCPUs (AMD EPYC).", "r²SCAN single point, with a search for lower states, in our DFT code, 3 runs (96 to 97 atoms): 39 to 47 s each on 8 vCPUs (AMD EPYC, AMD EPYC 9755).", "r²SCAN single point of a reference in our DFT code (1 atoms): 2 s on 8 vCPUs (AMD EPYC)."]}